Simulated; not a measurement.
{"formula": "Cu2O", "space_group": "Imma", "property": "surface energy and work function", "of": {"face": "(1 0 0)", "terminations": ["half a plane of Cu, with CuO at 1.66 Å beneath it as cut", "half a plane of Cu, with CuO at 1.66 Å beneath it as cut"]}, "method": {"name": "r²SCAN on a slab", "program": "dft", "known_error": "In our r²SCAN tests, work functions were 0.2 eV too low on average and up to 0.7 (37 faces of 16 crystals), and five elements' mean surface energies within 21% of measurement; compounds' are untested."}, "notes": ["The surface stress is rough: in our test on one face of a metal, it went from 0.8 to 1.9 N/m with the mesh and the thickness.", "The cut leaves half of one plane on each side, and a face that ends in a whole plane can have very different values.", "The cut breaks 17.0 Cu–Cu (2.62 Å) and 8.5 Cu–O (1.85 Å) bonds per nm², for the two new faces together.", "The slab's two sides end in the same planes, but their atoms may lie differently, so its energy and stress are their means, and any pair of numbers has one for each.", "The slab is bare and stoichiometric. A learned potential (PET-OMat) chose its cut and starting positions, from which r²SCAN relaxed it, with its middle held. A reconstruction may have been missed, and no other thickness was tried.", "The remaining notes are on the crystal's structure and ground state.", "r²SCAN binds monovalent Cu in oxides too weakly against divalent Cu and the metal, by about 0.1 eV for each Cu atom in our test against measurement. So it makes Cu₂O unstable against CuO and Cu, though the real one is stable.", "r²SCAN puts Cu's and Ag's filled d levels too high, so such a compound's gap is typically 0.8 to 1.5 eV too narrow, and can close."], "caution": "Some of these results are doubtful; see the notes after them.", "values": {"mean_surface_energy_J_per_m2": 0.48, "work_function_eV": null, "mean_tensile_surface_stress_averaged_over_directions_N_per_m": -1.0, "outer_atoms_move_out_from_slab_middle_A": [{"Cu": -1.38}, {"Cu": -1.37}]}, "structure": {"cell": {"a": 6.645, "b": 7.445, "c": 3.163}, "sites": [["Cu", "4a", 0, 0, 0], ["Cu", "4c", 0.25, 0.25, 0.25], ["O", "4e", 0, 0.25, 0.993]], "relaxed_in": "r²SCAN", "starting_structure": "a calculated one from the Open Quantum Materials Database", "slab": {"atoms": 60, "thickness_A": 16.6, "surface_cell": {"a": 6.33, "b": 7.45, "gamma": 90.0}}}, "ground_state": {"method": "r²SCAN", "program": "dft", "energy_above_hull_meV_per_atom": 148, "magnetic_order": "none"}, "notes_on_the_results": {"notes": ["The crystal has next to no gap, but the slab has one of 0.55 eV, and its Fermi level is taken at the middle of that. So its levels are unreliable, and aren't given as values.", "Relaxing forms new Cu–O bonds of 1.81 Å in place of severed ones.", "It moves Cu atoms by up to 1.7 Å, so the values are of a face that has rearranged, and may no longer end as it was cut.", "The remaining notes are on the crystal's structure and ground state.", "The crystal's relaxation began in space group Pnma with 12 atoms in the primitive cell, and ended within 0.03 Å of the higher symmetry of space group Imma.", "Another structure of this formula, a measured one (COD 9007497) in space group Pn-3m, lies 122 meV per atom below the crystal."]}, "run_times": {"this_property": ["The learned potential PET-OMat, first guess at the structure, which DFT may not use (6 atoms): 20 s on 4 vCPUs (Intel Xeon).", "The learned potential PET-OMat, screening and relaxations of candidate slabs, 3 runs (at most 112 atoms): from 88 s (1 face) to 6.5 min (12 faces) on 16 vCPUs, summing to 9.8 min.", "r²SCAN relaxation in a fixed cell, 4 runs (cell with vacuum): from 74 s (36 atoms, 42 k-points, 6 steps) to 2.1 min (60 atoms, 30 k-points, 5 steps) on 16 vCPUs (Intel Xeon), summing to 7.4 min.", "r²SCAN single point, 7 runs: from 43 s (12 atoms, 1,440 k-points) to 3.0 min (36 atoms, 99 k-points, cell with vacuum) on 16 vCPUs (Intel Xeon), summing to 12 min.", "r²SCAN single point with band energies, 4 runs (cell with vacuum): from 1.8 min (36 atoms, 99 k-points, bands at 29 k-points) to 3.1 min (60 atoms, 72 k-points, bands at 16 k-points) on 16 vCPUs (Intel Xeon), summing to 11 min.", "Together these used 11 vCPU-hours.", "These runs were for 4 cuts of its faces together."]}}